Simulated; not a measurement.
{"formula": "MgCo2Al", "space_group": "P4/mmm", "property": "magnetic moments under pressure", "method": {"name": "r²SCAN, from cells of slightly less and more volume with the shape and atoms relaxed, at 0 K", "program": "dft", "known_error": "In our tests of r²SCAN on three strongly magnetic metals, the net moment's fall with pressure was within 12% of the measured one in two of them, but three times too small in YFe₂, and in 29 crystals whose d ln m/d ln V was 1 or more, another meta-GGA found no magnetic order in half, and typically differed by a factor of two in the rest."}, "notes": ["The remaining notes are on the crystal's structure and ground state.", "r²SCAN puts the magnetic metals Cr, Fe and Co too low in energy beside many of their compounds, so one that has been made can seem unstable, most of all where that element is among its competing phases.", "r²SCAN can give a metal moments that are too large, or that the real one lacks, and can choose the wrong order."], "structure": {"cell": {"a": 2.901, "c": 6.17}, "sites": [["Mg", "1a", 0, 0, 0], ["Co", "2h", 0.5, 0.5, 0.2737], ["Al", "1b", 0, 0, 0.5]], "relaxed_in": "r²SCAN", "starting_structure": "a guess, made by putting other elements into a known structure and scaling its cell"}, "values": {"log_moment_slope_with_log_volume": 2.22, "hydrostatic_bulk_modulus_GPa": 89.7}, "ground_state": {"method": "r²SCAN", "program": "dft", "energy_above_hull_meV_per_atom": 168, "magnetic_order": "antiferromagnetic"}, "notes_on_the_results": {"notes": ["With 2% less and more volume (steps of 0.02 in ln V), and the shape and atoms relaxed, in the same magnetic order, the pressure changes by +1.83 and −1.76 GPa, which is a bulk modulus of 89.7 GPa. Each 1% of volume changes a by 0.33% and c by 0.34%.", "The integral of the spin density's size, which is 0.71 μB per atom, changes by −4.75% when squeezed and by +4.13% when stretched, so d ln m/d ln V is 2.22."]}, "run_times": {"this_property": ["r²SCAN relaxation in a fixed cell, 5 runs (8 atoms, 810 k-points, spin-polarised): from 7 s (1 step) to 14 s (3 steps) on 16 vCPUs, summing to 48 s."]}}